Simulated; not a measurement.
{"material": "amorphous SiO₂/largely crystalline HfO₂ with an oxide layer of 75% Tm and 25% Po", "family": "dipole layers between amorphous silica and largely crystalline hafnia", "design": {"dopant": "Po", "codopant": "Tm", "share": 75}, "added_cations_1e14_per_cm2": {"Po": 1.81, "Tm": 5.44}, "method": "Learned potentials made this structure. NEP89 quenched the two films, and PET-MAD relaxed them, and then, with every mass set to 25 u, melted the middle of the stack at 5000 K, held it at 3200 K for 4.5 ps, cooled it to 1400 K in 9 ps and then to 100 K, and relaxed it. r²SCAN in our DFT code at 500 eV (PAW, Γ point, dipole correction) then relaxed it for up to 12 steps, towards 0.12 eV/Å. Atoms tagged 0 stayed where the potentials put them, and those tagged 2 moved as one body. The undoped stacks' and crystalline oxides' values were calculated beforehand in our DFT code, with the same PAW files. A threshold shift is the vacuum step of a blank, which is the same stack with a layer of HfO₂, less this stack's. The learned potential is poor for open 4f shells, so it melted Lu in place of Tm, and only the DFT relaxation tells the two apart. There Tm is trivalent, with its 4f electrons held in the core, so their levels are left out of the gap.", "check_against_measurements": "This method missed its check: for six elements, differences between mean shifts were 0.32 V off, where 0.25 was allowed and predicting no change gives 0.44. That supports a large change's direction, and not its size. The other quantities are unchecked. No measured shift was compared for Po. No measured shift was compared for Tm.", "limits": "There is no silicon channel, gate metal or fixed charge, and the layer was put at the interface by hand. The potentials have no explicit long-range electrostatics. PET-MAD's energies favour large dipoles more than r²SCAN's do, so it probably exaggerates differences between layers. The slab's free faces can set its gap. The melt's height is fixed by an assumed volume for each oxide, which the added thickness mostly repeats.", "note": "This is one small glass. Its step scatters from glass to glass by 0.6 to 1.2 V, depending on the layer, so only the mean of many is a prediction. A state's shares are as our DFT code divides it among the atoms, and another division would give other shares.", "caution": "Some of these results are doubtful; see the notes after them.", "zero_of_the_shifts": "The blank only adds HfO₂ to HfO₂, which should shift nothing, yet its vacuum step lies 0.26 ± 0.05 V from that of the stack with no layer, for an unknown cause. So the zero of these shifts is unsure by about that much, and those from the blank were mostly more negative than the measured ones.", "threshold_shift_of_all_cells_V": {"mean": -0.529, "standard_error": 0.073, "cells": 125, "mean_from_the_stack_with_no_layer": -0.262}, "r2SCAN": {"vacuum_step_hafnia_less_silica_eV": -0.006, "slab_gap_eV": 3.814, "highest_filled_state_shares": {"Si": 0.02, "O": 0.94, "Hf": 0.02, "Tm": 0.01, "Po": 0.01}, "lowest_empty_state_shares": {"Si": 0.01, "O": 0.49, "Hf": 0.09, "Tm": 0.02, "Po": 0.39}, "threshold_shift_V": -0.39, "largest_force_left_eV_per_angstrom": 0.177, "dopants": {"Po": {"effective_coordination_number": 4.15, "oxygen_bond_angstrom": 2.083, "share_of_its_oxygens_on_Si": 0.56, "share_of_its_oxygens_on_Hf": 0.56}, "Tm": {"effective_coordination_number": 6.23, "oxygen_bond_angstrom": 2.251, "share_of_its_oxygens_on_Si": 0.46, "share_of_its_oxygens_on_Hf": 0.68}}, "Si_O_Si_bridges": 40, "oxygens_on_one_Si": 17, "O_O_bonds": 0}, "structure_from_the_learned_potentials": {"cell_angstrom": [10.5, 10.5, 30.0], "elements": "Si O O Si Si Si Si O O Si Si O Si O O O O O O Si O O Si O O O O Si O Si O Si O O O O O O Si O O O Si O Si O Si Si O Si O Si Si O O Si O O O O O O O Si O Si O O O O O O O O O O Hf O O O O O O Hf Hf O Hf Hf Hf Hf O Hf O O Hf Hf Hf O O O O O O Hf Hf O O O O O O O Hf O O Hf O O O O O Hf O Hf O O O O O O O Hf O Hf O Hf Hf O O O Hf O Hf Hf O O O Tm O Tm O O O Po O Po O Tm Tm O O Tm O Tm O", "tags": "111001111100101010001101100110101000101010111000011100101001101101110101111211211211111112111211211121221121112122111221211122121221121121112211111111111111111111111", "positions_angstrom": [[4.52, 3.576, 14.197], [3.528, 4.476, 10.673], [5.46, 9.639, 15.675], [3.596, 3.694, 6.578], [5.059, 10.08, 8.397], [7.67, 0.608, 13.809], [3.701, 5.375, 12.127], [1.33, 1.174, 13.645], [9.08, 4.804, 13.037], [1.409, 10.144, 12.949], [6.963, 6.134, 8.165], [6.933, 4.547, 8.455], [10.144, 9.28, 10.764], [4.485, 0.013, 5.187], [3.324, 4.308, 13.349], [4.47, 0.942, 7.701], [5.154, 5.968, 12.461], [0.477, 1.61, 7.844], [4.698, 9.013, 7.25], [1.615, 8.083, 7.036], [2.642, 6.571, 11.964], [10.127, 6.032, 9.285], [4.222, 6.594, 6.53], [10.267, 2.685, 12.109], [7.29, 1.306, 12.392], [10.227, 4.294, 7.187], [6.672, 10.283, 8.564], [3.966, 9.285, 15.094], [4.756, 1.115, 11.767], [5.058, 1.201, 6.184], [0.149, 3.025, 14.873], [3.952, 9.093, 5.786], [10.131, 10.495, 9.69], [4.401, 7.62, 5.25], [2.312, 8.982, 5.827], [0.42, 6.954, 6.964], [0.87, 8.245, 10.532], [8.428, 6.353, 7.462], [3.072, 3.459, 9.476], [5.656, 6.439, 7.273], [2.494, 10.362, 11.745], [4.059, 3.789, 8.125], [3.582, 0.574, 10.798], [3.069, 1.913, 9.984], [7.518, 3.389, 9.449], [4.502, 2.638, 5.733], [7.608, 0.792, 7.665], [0.862, 3.185, 7.662], [8.03, 2.126, 8.536], [7.353, 7.769, 10.881], [0.837, 4.73, 16.667], [9.734, 4.188, 11.698], [9.959, 5.845, 7.703], [2.048, 3.235, 6.561], [8.732, 8.559, 10.619], [10.395, 0.1, 8.098], [6.905, 6.974, 9.543], [1.39, 3.783, 9.088], [3.802, 5.15, 5.929], [4.189, 9.974, 9.755], [0.864, 7.046, 15.599], [8.996, 0.065, 7.236], [9.218, 1.129, 14.047], [6.009, 2.095, 11.841], [0.916, 9.347, 7.837], [10.468, 2.063, 13.559], [6.325, 2.85, 10.448], [7.554, 6.88, 12.248], [6.688, 1.162, 6.349], [0.573, 5.063, 11.486], [2.917, 7.122, 7.445], [5.676, 3.216, 13.002], [3.402, 7.698, 21.269], [9.133, 3.733, 17.593], [8.92, 9.874, 19.957], [6.728, 0.181, 24.813], [6.893, 5.285, 16.453], [10.462, 9.928, 12.221], [8.658, 5.957, 23.173], [5.39, 4.595, 15.075], [3.358, 10.476, 20.565], [9.922, 3.917, 22.432], [3.827, 2.018, 17.83], [10.259, 0.198, 18.421], [9.286, 7.275, 18.738], [0.324, 0.276, 16.295], [2.579, 1.414, 19.276], [5.689, 6.593, 19.991], [0.168, 2.299, 21.528], [5.256, 5.757, 23.682], [6.636, 4.559, 19.591], [5.6, 2.21, 21.849], [6.395, 8.39, 20.972], [3.568, 9.349, 23.641], [6.932, 10.09, 19.976], [10.292, 5.9, 21.808], [7.594, 7.535, 22.467], [4.512, 7.935, 18.957], [6.702, 1.686, 20.102], [8.57, 1.19, 17.919], [6.64, 4.759, 24.657], [2.778, 4.433, 18.063], [0.36, 7.458, 22.937], [5.488, 9.8, 23.622], [2.647, 8.506, 19.565], [6.029, 10.18, 18.208], [7.402, 2.624, 22.723], [6.185, 6.046, 21.911], [4.122, 5.233, 20.165], [1.905, 7.292, 17.994], [1.98, 2.42, 22.558], [8.998, 7.365, 20.952], [2.732, 0.492, 22.385], [6.054, 7.828, 23.793], [7.012, 1.344, 15.114], [6.15, 8.151, 13.32], [0.753, 8.288, 20.232], [6.373, 0.213, 22.006], [4.614, 4.044, 22.66], [9.572, 2.918, 19.951], [3.501, 6.489, 24.185], [3.002, 4.158, 21.492], [8.709, 6.244, 16.975], [1.338, 8.983, 16.273], [8.536, 9.215, 23.084], [9.88, 0.749, 22.528], [1.636, 3.245, 20.165], [8.893, 2.344, 24.762], [1.007, 2.024, 17.958], [1.829, 5.583, 22.15], [4.448, 1.235, 23.209], [7.805, 2.998, 19.007], [7.253, 7.521, 18.722], [8.17, 0.873, 23.643], [10.104, 8.774, 17.669], [10.206, 9.231, 21.718], [8.294, 4.0, 23.858], [10.302, 5.622, 19.619], [0.773, 0.676, 20.311], [4.151, 2.61, 20.378], [2.451, 7.616, 22.94], [1.447, 9.547, 22.689], [4.679, 3.927, 18.607], [0.46, 3.981, 18.55], [7.488, 9.539, 13.793], [3.475, 8.108, 16.128], [3.063, 0.002, 15.714], [1.941, 1.79, 15.905], [2.048, 10.067, 18.258], [8.79, 2.251, 16.033], [8.673, 3.946, 10.466], [5.302, 5.766, 17.685], [3.964, 2.373, 15.08], [1.485, 6.344, 10.202], [4.275, 8.804, 13.606], [2.528, 5.984, 16.562], [6.179, 8.737, 11.411], [9.898, 5.388, 15.26], [6.961, 5.119, 13.372], [6.699, 6.782, 15.006], [8.014, 4.182, 15.217], [5.716, 8.243, 17.284], [6.332, 3.139, 17.406], [5.393, 1.147, 16.575], [1.588, 9.151, 14.18]]}, "structure_after_r2SCAN": {"cell_angstrom": [10.5, 10.5, 30.0], "elements": "Si O O Si Si Si Si O O Si Si O Si O O O O O O Si O O Si O O O O Si O Si O Si O O O O O O Si O O O Si O Si O Si Si O Si O Si Si O O Si O O O O O O O Si O Si O O O O O O O O O O Hf O O O O O O Hf Hf O Hf Hf Hf Hf O Hf O O Hf Hf Hf O O O O O O Hf Hf O O O O O O O Hf O O Hf O O O O O Hf O Hf O O O O O O O Hf O Hf O Hf Hf O O O Hf O Hf Hf O O O Tm O Tm O O O Po O Po O Tm Tm O O Tm O Tm O", "tags": "111001111100101010001101100110101000101010111000011100101001101101110101111211211211111112111211211121221121112122111221211122121221121121112211111111111111111111111", "positions_angstrom": [[4.48, 3.529, 14.116], [3.5, 4.484, 10.647], [5.322, 9.309, 15.153], [3.596, 3.694, 6.578], [5.059, 10.08, 8.397], [7.634, 0.508, 13.574], [3.645, 5.373, 12.106], [1.269, 1.089, 13.54], [8.922, 4.618, 12.92], [1.409, 10.097, 12.812], [6.963, 6.134, 8.165], [6.933, 4.547, 8.455], [10.126, 9.2, 10.719], [4.485, 0.013, 5.187], [3.272, 4.276, 13.286], [4.47, 0.942, 7.701], [5.087, 5.974, 12.431], [0.477, 1.61, 7.844], [4.698, 9.013, 7.25], [1.615, 8.083, 7.036], [2.561, 6.541, 11.962], [10.123, 6.011, 9.273], [4.222, 6.594, 6.53], [10.326, 2.641, 11.956], [7.231, 1.201, 12.16], [10.227, 4.294, 7.187], [6.672, 10.283, 8.564], [3.635, 9.108, 14.635], [4.665, 1.13, 11.738], [5.058, 1.201, 6.184], [0.055, 2.954, 14.734], [3.952, 9.093, 5.786], [10.115, 10.459, 9.688], [4.401, 7.62, 5.25], [2.312, 8.982, 5.827], [0.42, 6.954, 6.964], [0.872, 8.206, 10.449], [8.428, 6.353, 7.462], [3.066, 3.465, 9.457], [5.656, 6.439, 7.273], [2.384, 10.382, 11.563], [4.059, 3.789, 8.125], [3.548, 0.579, 10.721], [3.057, 1.912, 9.904], [7.479, 3.374, 9.417], [4.502, 2.638, 5.733], [7.608, 0.792, 7.665], [0.862, 3.185, 7.662], [8.03, 2.126, 8.536], [7.327, 7.735, 10.906], [0.614, 4.668, 16.504], [9.699, 4.126, 11.608], [9.959, 5.845, 7.703], [2.048, 3.235, 6.561], [8.728, 8.467, 10.581], [10.395, 0.1, 8.098], [6.883, 6.933, 9.561], [1.39, 3.783, 9.088], [3.802, 5.15, 5.929], [4.178, 9.959, 9.731], [0.804, 6.917, 15.245], [8.996, 0.065, 7.236], [9.135, 1.124, 13.841], [5.952, 2.072, 11.752], [0.916, 9.347, 7.837], [10.429, 2.013, 13.418], [6.249, 2.849, 10.368], [7.511, 6.867, 12.29], [6.688, 1.162, 6.349], [0.474, 5.109, 11.511], [2.917, 7.122, 7.445], [5.649, 3.187, 12.916], [3.166, 7.38, 20.979], [8.806, 3.656, 17.432], [8.653, 9.523, 19.563], [6.467, -0.137, 24.509], [6.928, 5.244, 16.555], [10.439, 9.765, 12.222], [8.397, 5.64, 22.869], [5.32, 4.536, 15.01], [3.117, 10.168, 20.28], [9.661, 3.599, 22.128], [3.613, 1.691, 17.545], [10.049, 0.002, 18.079], [9.19, 7.095, 18.524], [0.28, 0.023, 16.013], [2.362, 1.155, 18.998], [5.422, 6.28, 19.63], [-0.073, 1.99, 21.245], [4.995, 5.44, 23.379], [6.394, 4.251, 19.295], [5.325, 1.907, 21.566], [6.238, 8.058, 20.552], [3.308, 9.031, 23.337], [6.677, 9.817, 19.65], [10.039, 5.572, 21.529], [7.334, 7.218, 22.163], [4.277, 7.686, 18.631], [6.435, 1.375, 19.82], [8.41, 1.018, 17.578], [6.38, 4.441, 24.353], [2.607, 4.07, 17.653], [0.1, 7.141, 22.633], [5.227, 9.482, 23.319], [2.459, 8.25, 19.308], [5.886, 9.839, 17.834], [7.141, 2.306, 22.419], [5.904, 5.754, 21.59], [3.855, 4.903, 19.831], [1.736, 7.052, 17.717], [1.719, 2.103, 22.254], [8.769, 7.074, 20.682], [2.472, 0.175, 22.082], [5.793, 7.51, 23.489], [6.864, 1.222, 14.821], [6.055, 8.174, 13.326], [0.484, 8.022, 19.878], [6.113, -0.105, 21.702], [4.353, 3.727, 22.356], [9.34, 2.632, 19.675], [3.241, 6.171, 23.881], [2.76, 3.872, 21.17], [8.834, 6.16, 16.737], [1.209, 8.73, 16.143], [8.276, 8.897, 22.78], [9.62, 0.431, 22.224], [1.389, 2.986, 19.878], [8.632, 2.027, 24.458], [0.781, 1.811, 17.688], [1.568, 5.266, 21.846], [4.188, 0.917, 22.905], [7.557, 2.688, 18.763], [7.018, 6.884, 18.246], [7.91, 0.556, 23.34], [9.968, 8.574, 17.376], [9.944, 8.911, 21.43], [8.034, 3.682, 23.554], [10.144, 5.391, 19.375], [0.534, 0.406, 19.985], [3.895, 2.284, 20.093], [2.191, 7.298, 22.637], [1.186, 9.23, 22.385], [4.484, 3.601, 18.258], [0.202, 3.755, 18.288], [7.586, 9.442, 13.624], [3.316, 7.936, 15.801], [3.179, -0.065, 15.521], [1.902, 1.631, 15.753], [1.892, 9.809, 17.977], [8.543, 2.244, 15.773], [8.671, 3.904, 10.372], [5.014, 5.47, 17.454], [3.888, 2.29, 14.906], [1.455, 6.303, 10.218], [4.139, 8.696, 13.164], [2.382, 5.739, 16.328], [6.172, 8.734, 11.384], [9.827, 5.341, 14.975], [6.839, 5.114, 13.379], [6.556, 6.755, 15.116], [7.889, 4.21, 15.124], [5.43, 7.946, 16.834], [6.15, 2.782, 17.161], [5.198, 0.82, 16.21], [1.865, 9.109, 14.005]]}, "notes_on_the_results": {"known_limit": "Where our DFT code holds a lanthanide's 4f shell in the core, it uses pslibrary's PAW files with an added f projector. That projector was set by agreement with VASP, so a repeat in VASP isn't wholly independent. "}, "run_times": ["melt and quench of 2 cells with the learned potential PET-MAD, 64 runs (165 atoms): 2,279 to 7,648 s each on 4 vCPUs (AMD EPYC, Intel Xeon).", "r²SCAN relaxation in our DFT code, 127 runs (165 atoms): 363 to 1,879 s each on 16 vCPUs (AMD EPYC, Intel Xeon).", "HSE06 single point in our DFT code, 4 runs (165 atoms): 775 to 1,304 s each on 16 vCPUs (AMD EPYC, Intel Xeon)."]}